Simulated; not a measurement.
{"material": "Pm-3m ZrIr₃(100) on Cmcm BaPd(010)", "family": "joints between two conductors", "design": {"substrate": "BaPd", "film": "ZrIr3", "fit": 1}, "method": "One abrupt interface between two stoichiometric slabs in vacuum, at 0 K, with the film strained to the substrate. Indices are on the axes of each space group's standard setting. Each crystal was relaxed beforehand in r²SCAN+rVV10 in VASP. The learned potential PET-MAD ranked its faces and endings, and with D3 chose the arrangement, and but for magnetic metals and some other magnets set the film's thinning and inner displacements and each slab's far face, which DFT holds as they are. r²SCAN+rVV10 in our DFT code (PAW, 480 eV, dipole correction) relaxed up to 6 Å on each side of the interface, and the same atoms of each slab alone, for up to three pairs of endings. The values are those of the pair with the highest work of separation less the cost of its two cuts, which is the potential's less what the bare slabs gain in DFT.", "check_against_measurements": {"summary": "The works were compared with published values for 30 pairs. The 6 pairs of solid elements, whose values rest on estimated surface energies, were 0.27 J/m² off (root mean square), but the 24 of a metal on a carbide, nitride or boride, mostly measured as liquid drops and then raised by 28% (the median by which the solid metals' calculated surface energies exceed their liquids' measured surface tensions), were 1.3 J/m² too high on average, and their differences hardly beat predicting none (1.15 against 1.26 J/m²). The work functions of 41 faces, nearly all of elements, were 0.31 eV off, and 0.11 eV too low on average. Works between other compounds, and the distance, are unchecked. About a fifth of the library was added after this comparison: most of its magnets, ordered alloys and semimetals, every crystal of over 24 atoms, and those with Pr, Nd or a noble gas.", "properties": {"work of separation": {"bar": "missed, with an error in a change of 1.18 J/m², against a bar of 0.45 and 1.44 for predicting no change", "least_change_taken_as_resolved": "1.45 J/m²"}, "contact potential": {"bar": "missed, with an error in a change of 0.41 eV, against a bar of 0.30 and 0.82 for predicting no change", "least_change_taken_as_resolved": "0.45 eV"}}}, "warnings": ["Nothing tests how far the two crystals would react in time, or whether this interface could be grown. Other faces, endings or oxygen contents can give very different values."], "caution": "Some of these results are doubtful; see the notes after them.", "substrate": {"formula": "BaPd", "space_group": "Cmcm", "lattice_lengths_A": [4.395, 11.812, 4.611], "face": "(010)", "cells_in_the_ending": 1, "outer_planes_before_relaxing": "Ba, Pd at 0.8 Å, Pd at 2.5 Å", "on_the_relaxed_bare_face": "each element's outermost atom lies at a depth of 0.0 Å for Ba and 1.0 Å for Pd", "bare_work_function_eV": 2.18}, "film": {"formula": "ZrIr3", "space_group": "Pm-3m", "lattice_lengths_A": [3.943, 3.943, 3.943], "face": "(100)", "cells_in_the_ending": 1, "outer_planes_before_relaxing": "Ir₂, ZrIr at 2.0 Å", "on_the_relaxed_bare_face": "each element's outermost atom lies at a depth of 0.0 Å for Ir and 1.8 Å for Zr", "note": "The lattice lengths are the unstrained crystal's, and the bare levels the strained film's.", "bare_work_function_eV": 5.16}, "fit": "5 cells of ZrIr₃(100) on 4 of BaPd(010), with [02-1] along [100], in 81.1 Å² and 92 atoms; the film is strained by +4.6% and −0.3% in the plane and −1.6% along its normal", "values": {"work_of_separation_J_per_m2": 2.4, "shortest_distance_across_A": 2.7, "contact_potential_eV": 2.98}, "standard_errors": {}, "definitions": {"work_of_separation_J_per_m2": "The energy to part the interface into two relaxed slabs, with the film still strained.", "shortest_distance_across_A": "The shortest distance between an atom of the substrate and one of the film.", "contact_potential_eV": "The film's work function less the substrate's, on the bare faces that join."}, "search": ["the learned potential PET-MAD, with D3's dispersion, relaxed 32 placings of 2 pairs of endings, and has a work of separation of 2.53 J/m² for this one", "BaPd ends, before relaxing and in one cell of its face, in Ba, Pd at 0.8 Å, Pd at 2.5 Å", "ZrIr₃ ends, before relaxing and in one cell of its face, in Ir₂, ZrIr at 2.0 Å"], "other_endings": ["in the same DFT with ZrIr₃ ending in ZrIr, Ir₂ at 2.0 Å, which ranks 0.61 J/m² behind: contact potential +2.53 eV and work of separation 1.76 J/m², with a bare work function of 4.71 eV for ZrIr₃ and Ir–Pd nearest across (its joined cell's furthest atom, of Pd, moved 1.50 Å; less sure, for a rearranged joined cell and the start of a reaction or of mixing)"], "bonding": "shortest distance across 2.70 Å (Ir–Pd, the film's atom first); contacts within 1.17 times their covalent radii and 0.7 Å of both atoms' shortest: Ir–Pd 14.8 per nm² at 2.70–2.92 Å, Ir–Ba 17.3 per nm² at 2.86–3.34 Å", "structure": {"cell_A": [[8.789, 0.0, 0.0], [0.0, 9.222, 0.0], [0.0, 0.0, 34.56]], "symbols": "Ba Pd Pd Ba Ba Pd Pd Ba Ba Pd Pd Ba Ba Pd Pd Ba Ba Pd Pd Ba Ba Pd Pd Ba Ba Pd Pd Ba Ba Pd Pd Ba Zr Ir Ir Ir Zr Ir Ir Ir Zr Ir Ir Ir Zr Ir Ir Ir Zr Ir Ir Ir Zr Ir Ir Ir Zr Ir Ir Ir Zr Ir Ir Ir Zr Ir Ir Ir Zr Ir Ir Ir Zr Ir Ir Ir Zr Ir Ir Ir Zr Ir Ir Ir Zr Ir Ir Ir Zr Ir Ir Ir", "substrate_atoms": 32, "positions_from_the_learned_potential_A": [[2.2, 1.16, 6.74], [8.79, 3.47, 7.72], [0.0, 1.16, 9.22], [2.19, 3.46, 10.06], [0.01, 1.14, 12.79], [2.17, 3.48, 13.03], [2.43, 0.25, 16.28], [3.76, 3.39, 15.81], [2.2, 5.77, 6.74], [8.79, 8.08, 7.72], [0.0, 5.77, 9.22], [2.19, 8.07, 10.06], [0.01, 5.74, 12.73], [2.29, 8.24, 13.75], [2.43, 6.45, 15.85], [5.12, 8.25, 15.84], [6.59, 1.16, 6.74], [4.39, 3.47, 7.72], [4.4, 1.16, 9.22], [6.59, 3.46, 10.06], [4.42, 1.17, 12.78], [6.58, 3.42, 13.79], [6.34, 2.11, 16.27], [0.42, 3.46, 15.76], [6.59, 5.77, 6.74], [4.39, 8.08, 7.72], [4.4, 5.77, 9.22], [6.59, 8.07, 10.06], [4.42, 5.8, 13.0], [6.68, 8.08, 13.04], [6.64, 5.03, 16.07], [8.49, 7.83, 15.78], [3.46, 3.03, 27.82], [2.58, 0.26, 27.78], [4.34, 1.19, 25.93], [1.7, 2.11, 25.93], [3.46, 3.03, 23.93], [2.58, 0.26, 23.98], [4.34, 1.18, 22.01], [1.72, 2.12, 22.02], [3.46, 3.03, 20.0], [2.62, 0.26, 20.08], [4.35, 1.21, 18.14], [1.68, 2.05, 18.2], [5.22, 8.57, 27.82], [4.34, 5.8, 27.78], [6.1, 6.72, 25.93], [3.46, 7.64, 25.93], [5.22, 8.57, 23.93], [4.34, 5.8, 23.98], [6.09, 6.74, 22.02], [3.47, 7.66, 22.02], [5.21, 8.57, 19.98], [4.33, 5.8, 20.05], [6.14, 6.59, 18.2], [3.33, 7.56, 18.19], [8.74, 1.19, 27.82], [7.86, 7.64, 27.78], [0.83, 8.57, 25.93], [6.98, 0.26, 25.93], [8.73, 1.19, 23.93], [7.86, 7.64, 23.98], [0.82, 8.57, 22.04], [6.96, 0.25, 22.02], [8.73, 1.2, 20.14], [7.83, 7.65, 20.03], [0.84, 8.63, 18.29], [7.05, 0.32, 18.19], [1.7, 6.72, 27.82], [0.83, 3.95, 27.78], [2.58, 4.88, 25.93], [8.73, 5.8, 25.93], [1.7, 6.72, 23.93], [0.82, 3.95, 23.98], [2.59, 4.87, 22.03], [8.74, 5.8, 22.05], [1.67, 6.71, 20.12], [0.85, 3.94, 20.05], [2.53, 5.02, 18.15], [8.69, 5.72, 18.2], [6.98, 4.88, 27.82], [6.1, 2.11, 27.78], [7.86, 3.03, 25.93], [5.22, 3.95, 25.93], [6.97, 4.88, 23.93], [6.1, 2.11, 23.98], [7.86, 3.03, 22.05], [5.2, 3.94, 22.03], [6.99, 4.89, 20.16], [6.07, 2.1, 20.08], [7.85, 3.03, 18.3], [5.33, 4.01, 18.25]], "relaxed_positions_A": [[2.2, 1.16, 6.74], [8.79, 3.47, 7.72], [0.0, 1.16, 9.22], [2.19, 3.46, 10.06], [0.0, 1.16, 12.8], [2.13, 3.48, 13.08], [2.39, 0.23, 16.27], [3.67, 3.3, 15.85], [2.2, 5.77, 6.74], [8.79, 8.08, 7.72], [0.0, 5.77, 9.22], [2.19, 8.07, 10.06], [0.01, 5.77, 12.71], [2.27, 8.21, 13.74], [2.42, 6.45, 15.86], [5.12, 8.29, 15.87], [6.59, 1.16, 6.74], [4.39, 3.47, 7.72], [4.4, 1.16, 9.22], [6.59, 3.46, 10.06], [4.4, 1.16, 12.76], [6.53, 3.36, 13.75], [6.35, 2.12, 16.27], [0.32, 3.58, 15.79], [6.59, 5.77, 6.74], [4.39, 8.08, 7.72], [4.4, 5.77, 9.22], [6.59, 8.07, 10.06], [4.41, 5.78, 13.11], [6.68, 8.07, 13.09], [6.42, 5.09, 15.91], [8.49, 7.86, 15.81], [3.47, 3.03, 27.83], [2.6, 0.26, 27.79], [4.35, 1.18, 25.94], [1.71, 2.1, 25.94], [3.47, 3.03, 23.94], [2.59, 0.26, 23.99], [4.35, 1.18, 22.02], [1.73, 2.12, 22.05], [3.48, 3.05, 20.02], [2.62, 0.27, 20.12], [4.35, 1.19, 18.19], [1.68, 2.04, 18.23], [5.23, 8.56, 27.83], [4.35, 5.79, 27.79], [6.11, 6.72, 25.94], [3.47, 7.64, 25.94], [5.23, 8.56, 23.94], [4.35, 5.79, 23.99], [6.1, 6.72, 22.04], [3.48, 7.64, 22.04], [5.22, 8.54, 20.02], [4.35, 5.8, 20.06], [6.17, 6.55, 18.2], [3.31, 7.58, 18.2], [8.75, 1.18, 27.83], [7.87, 7.63, 27.79], [0.84, 8.56, 25.94], [6.99, 0.26, 25.94], [8.74, 1.18, 23.94], [7.87, 7.64, 23.99], [0.83, 8.55, 22.06], [6.97, 0.24, 22.04], [8.75, 1.19, 20.18], [7.83, 7.65, 20.04], [0.83, 8.61, 18.32], [7.04, 0.33, 18.23], [1.71, 6.72, 27.83], [0.84, 3.95, 27.79], [2.6, 4.87, 25.94], [8.75, 5.79, 25.94], [1.71, 6.72, 23.94], [0.84, 3.95, 23.99], [2.6, 4.87, 22.04], [8.74, 5.79, 22.07], [1.69, 6.72, 20.16], [0.87, 3.94, 20.05], [2.53, 5.03, 18.19], [8.73, 5.77, 18.26], [6.99, 4.87, 27.83], [6.11, 2.1, 27.79], [7.87, 3.03, 25.94], [5.23, 3.95, 25.94], [6.99, 4.87, 23.94], [6.11, 2.1, 23.99], [7.87, 3.03, 22.07], [5.22, 3.94, 22.05], [7.0, 4.86, 20.18], [6.08, 2.09, 20.12], [7.87, 3.0, 18.33], [5.38, 4.0, 18.22]], "largest_force_eV_per_A": 0.045}, "notes_on_the_results": {"warnings": ["The joined cell has rearranged, moving an atom of Pd in BaPd by 1.5 Å, and another search could end elsewhere.", "In the joined cell, through much of the slab of BaPd, some distances between neighbours have changed by about 0.3 Å beyond any strain, so it may no longer have the structure that is named."]}, "run_times": ["structure search with the learned potential PET-MAD and D3 (92 atoms): 268 s on 16 vCPUs (AMD EPYC).", "r²SCAN+rVV10 relaxation of a slab in our DFT code, 3 runs (32 to 92 atoms): 60 to 904 s each on 16 vCPUs (AMD EPYC, Intel Xeon).", "r²SCAN+rVV10 single point of a slab in our DFT code, 3 runs (32 to 92 atoms): 118 to 755 s each on 16 vCPUs (AMD EPYC).", "r²SCAN+rVV10 relaxation of a slab in our DFT code, 2 runs (60 atoms): 49 to 80 s each on 16 vCPUs (AMD EPYC).", "r²SCAN+rVV10 single point of a slab in our DFT code, 2 runs (60 atoms): 86 to 87 s each on 16 vCPUs (AMD EPYC)."]}